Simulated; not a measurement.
{"formula": "SrCd2Sb2", "space_group": "P-3m1", "property": "Seebeck coefficient against doping and temperature", "of": {"carriers": "electrons"}, "method": {"name": "Boltzmann equation at a constant relaxation time, on r²SCAN's bands with spin–orbit coupling and without rVV10", "program": "The DFT code and BoltzTraP2 26.3.1", "known_error": "In our tests on 18 doped crystals with gaps under 1 eV in r²SCAN, it missed 76 measured coefficients by 24 μV/K in the median, and nine in ten by under 100."}, "notes": ["BoltzTraP2 interpolated the bands from 245 k-points that symmetry leaves distinct, and misses further points near the edges by about 1 meV.", "Each mass is that of one parabolic band with as many electrons and the same conductivity or Seebeck coefficient. Those are of the electrons alone, and count the undoped crystal's own among them.", "While one sign of carrier conducts, the coefficient depends on how the relaxation time changes with energy, and not on its length. The second set of values has scattering in proportion to the density of states, which in doped crystals missed measurements by more, nearly always falling short, and sometimes had the wrong sign.", "Doping only moves the Fermi level in the static crystal's bands, which is crude at 10²¹ per cm³. Phonon drag and polarons are left out, and whether the crystal can be so doped or so heated isn't calculated.", "The remaining notes are on the crystal's structure and ground state.", "The ground state's two gaps alone don't show whether spin–orbit coupling has inverted the bands.", "With spin–orbit coupling a gap in r²SCAN+rVV10 is usually too narrow, unless the bands are inverted, so it needn't be nearer the real one than the gap without."], "caution": "Some of these results are doubtful; see the notes after them.", "values": {"net_doping_per_cm3": [1e+18, 1e+19, 1e+20, 1e+21], "seebeck_coefficient_microvolt_per_K": {"300 K": [-347, -173, -39, null], "600 K": [-171, -227, -81, null], "900 K": [-106, -171, -125, null]}, "seebeck_coefficient_with_scattering_by_density_of_states_microvolt_per_K": {"300 K": [-273, -124, -29, null], "600 K": [-123, -182, -52, null], "900 K": [-117, -149, -71, null]}, "seebeck_coefficient_by_axis_microvolt_per_K": {"a": {"300 K": [-350, -174, -39, null], "600 K": [-213, -232, -80, null], "900 K": [-154, -197, -124, null]}, "c": {"300 K": [-255, -112, -65, null], "600 K": [333, 22, -141, null], "900 K": [310, 261, -209, null]}}, "conductivity_over_relaxation_time_1e18_per_ohm_m_s": {"300 K": [0.21, 2.0, 15, null], "600 K": [0.67, 1.8, 14, null], "900 K": [2.1, 2.7, 13, null]}, "conductivity_over_relaxation_time_by_axis_1e18_per_ohm_m_s": {"a": {"300 K": [0.31, 2.9, 22, null], "600 K": [0.93, 2.7, 21, null], "900 K": [2.8, 3.8, 20, null]}, "c": {"300 K": [0.016, 0.12, 0.44, null], "600 K": [0.16, 0.11, 0.51, null], "900 K": [0.65, 0.45, 0.71, null]}}, "undoped_seebeck_coefficient_microvolt_per_K": {"300 K": -154, "600 K": -125, "900 K": -94}, "undoped_seebeck_coefficient_with_scattering_by_density_of_states_microvolt_per_K": {"300 K": 43, "600 K": -88, "900 K": -111}, "undoped_seebeck_coefficient_by_axis_microvolt_per_K": {"a": {"300 K": -194, "600 K": -178, "900 K": -146}, "c": {"300 K": 336, "600 K": 351, "900 K": 312}}, "undoped_conductivity_over_relaxation_time_1e18_per_ohm_m_s": {"300 K": 0.039, "600 K": 0.62, "900 K": 2.0}, "undoped_conductivity_over_relaxation_time_by_axis_1e18_per_ohm_m_s": {"a": {"300 K": 0.054, "600 K": 0.83, "900 K": 2.7}, "c": {"300 K": 0.0089, "600 K": 0.18, "900 K": 0.68}}, "undoped_carriers_of_each_sign_per_cm3": {"300 K": 1.1e+17, "600 K": 2.4e+18, "900 K": 8.9e+18}, "fermi_level_above_the_conduction_band_bottom_eV": {"300 K": [-0.04, 0.03, 0.2, null], "600 K": [-0.08, -0.01, 0.19, null], "900 K": [-0.08, -0.04, 0.17, null]}, "conductivity_mass_in_electron_masses": {"300 K": [0.13, 0.14, 0.19, null], "600 K": [0.16, 0.16, 0.2, null], "900 K": [0.18, 0.18, 0.21, null]}, "seebeck_mass_in_electron_masses": {"300 K": [0.34, 0.35, 0.28, null], "600 K": [0.33, 0.33, 0.3, null], "900 K": [0.33, 0.33, 0.35, null]}, "highest_power_factor_over_relaxation_time_1e10_W_per_m_K2_s": {"300 K": 6.0, "600 K": 21, "900 K": 41}, "doping_at_that_power_factor_per_cm3": {"300 K": 5e+20, "600 K": 5e+20, "900 K": 6e+20}, "seebeck_coefficient_at_that_power_factor_microvolt_per_K": {"300 K": -36, "600 K": -64, "900 K": -87}, "with_a_coefficient_of_at_least_100_microvolt_per_K": {"highest_power_factor_over_relaxation_time_1e10_W_per_m_K2_s": {"300 K": 6.0, "600 K": 12, "900 K": 23}, "doping_at_that_power_factor_per_cm3": {"300 K": 1e+19, "600 K": 3e+19, "900 K": 2e+20}, "seebeck_coefficient_at_that_power_factor_microvolt_per_K": {"300 K": -148, "600 K": -155, "900 K": -101}}, "gap_of_these_bands_eV": 0.17}, "structure": {"cell": {"a": 4.723, "c": 7.816}, "sites": [["Sr", "1a", 0, 0, 0], ["Cd", "2d", "1/3", "2/3", 0.3691], ["Sb", "2d", "1/3", "2/3", 0.7496]], "relaxed_in": "r²SCAN+rVV10", "starting_structure": "a measured one from the Crystallography Open Database"}, "ground_state": {"method": "r²SCAN+rVV10", "program": "dft", "energy_above_hull_meV_per_atom": 0, "magnetic_order": "none"}, "notes_on_the_results": {"notes": ["The undoped crystal's own electrons and holes change the coefficient by 10 μV/K or more up to 10¹⁹ per cm³ at 600 K and up to 10¹⁹ at 900 K, and the second set's often at heavier doping and lower temperature too. Those values hang on the gap, and on giving electrons and holes the same relaxation time. r²SCAN usually makes a gap too narrow. HSE06 gives these bands a gap of 0.40 eV.", "The bands have a gap of 0.17 eV, against a gap of 0.39 eV without spin–orbit coupling.", "Within 0.3 eV of their bottom, the conduction bands have minima at a point near k = (0, 0, 0.17) (2 valleys). Here k is in the reciprocal axes of the conventional cell. Valleys with a barrier of under 15 meV between them count as one.", "The undoped values hang on the gap, and the coefficient above all on the assumption that electrons and holes have the same relaxation time. At 300 K the two sets disagree even in its sign, so the bands alone don't settle it.", "A null Seebeck coefficient at one doping is where the Fermi level would lie over 0.5 eV beyond the gap, which wasn't calculated.", "The values without an axis are for grains of all orientations side by side. It can conduct under 5% as well along c as it does at best, so the coefficient there is of little use, and a few carriers of the other sign can set it.", "The highest power factor is sought among the dopings of 10¹⁷ to 10²¹ per cm³ that give the coefficient the carriers' own sign, and leave the Fermi level within 0.5 eV of the gap. At 300, 600 and 900 K it is still rising at one of those limits. At 300, 600 and 900 K its coefficient is under 100 μV/K in size, so the carriers' own conduction of heat would leave a poor thermoelectric.", "The remaining notes are on the crystal's structure and ground state.", "In r²SCAN+rVV10, a gap as narrow as this crystal's is often half the real one, or less."]}, "run_times": {"this_property": ["r²SCAN single point, 2 runs (5 atoms): 5 s (75 k-points) and 6 s (288 k-points) on 4 vCPUs (AMD EPYC).", "r²SCAN single point with band energies, 5 runs (5 atoms, 196 k-points): from 6 s (bands at 18 k-points) to 13 s (bands at 117 k-points) on 4 vCPUs (AMD EPYC), summing to 39 s.", "r²SCAN+SOC single point with band energies, 4 runs (5 atoms, 144 k-points): from 10 s (bands at 38 k-points) to 14 s (bands at 84 k-points) on 16 vCPUs (AMD EPYC), summing to 47 s.", "BoltzTraP2, band interpolation and Boltzmann transport (5 atoms, 6 bands, 245 irreducible k-points): 13 s on 4 vCPUs (Intel Xeon).", "BoltzTraP2, band interpolation and search for valleys (5 atoms, 6 bands, 245 irreducible k-points): 9 s on 4 vCPUs (Intel Xeon).", "Together these used 17 vCPU-minutes."]}}